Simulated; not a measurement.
{"formula": "CrPdPt3", "space_group": "C2/m", "property": "orbital make-up of the electronic states", "method": {"name": "r²SCAN, with Löwdin's projections of the states", "program": "our DFT code", "known_error": "In our tests on 61 crystals, our DFT code and VASP agreed within 0.05 eV on a centre and 1 point on a share nine times in ten, but another choice of orbitals often changes a share by 10 to 60% of itself, and typically moves a centre by 0.1 eV, or by 0.3 for an early metal's d and 0.7 for a metal's p."}, "notes": ["Our DFT code projects the states on free atoms' orbitals, made orthogonal by Löwdin's method, and our own script averages over energy, so counts and shares are approximate.", "A shell's centre is the mean energy of the middle 80% of its filled states, over all its element's atoms, and its marks are the means around their 10% and 90% points. Its count includes its share of the bonds, so a formally empty shell has one too.", "Energies are from the Fermi level, and states are counted down to −12 eV, or −17 for Cr 3d. A shell may have gaps between its marks, so its centre is a mean and needn't be a level. Weight in a distant band can pull a mark far out, and the centre too.", "Densities of states are of both spins, and are converged to about 5%, except beside narrow peaks and in dips. Those at the Fermi level are averaged over about 0.1 eV, so beside a steep edge they take in its tail.", "The rest of the states lies in shells that aren't named, such as most elements' outer s, or in no orbital, as between the atoms. Most metals' empty p shells aren't projected on, so their neighbours' counts and shares take in part of that weight.", "These states are calculated without spin–orbit coupling, which would split Pt 5d.", "The remaining notes are on the crystal's structure and ground state.", "r²SCAN puts the magnetic metals Cr, Fe and Co too low in energy beside many of their compounds, so one that has been made can seem unstable, most of all where that element is among its competing phases.", "A non-collinear magnetic order, of which none was calculated, may be lower.", "r²SCAN can give a metal moments that are too large, or that the real one lacks, and can choose the wrong order."], "structure": {"cell": {"a": 8.777, "b": 3.89, "c": 8.692, "beta": 89.68}, "sites": [["Cr", "4i", 0.1539, 0, 0.0507], ["Pd", "4i", 0.0476, 0, 0.3446], ["Pt", "4i", 0.2573, 0, 0.7611], ["Pt", "4i", 0.3489, 0, 0.4484], ["Pt", "4i", 0.4424, 0, 0.1419]], "relaxed_in": "r²SCAN", "starting_structure": "a calculated one from the Alexandria database"}, "values": {"filled_shells": {"Cr 3d": {"electrons_per_atom": 4.9, "centre_eV": -2.16, "lower_mark_eV": -5.1, "upper_mark_eV": -0.5}, "Pd 4d": {"electrons_per_atom": 9.2, "centre_eV": -2.93, "lower_mark_eV": -5.5, "upper_mark_eV": -0.7}, "Pt 5d": {"electrons_per_atom": 9.0, "centre_eV": -3.4, "lower_mark_eV": -5.7, "upper_mark_eV": -0.8}}, "states_at_the_fermi_level_per_eV_per_atom": 0.9, "mean_states_per_eV_per_atom_in_ranges_from_the_fermi_level": {"−1.5 to 0 eV": 1.3, "−0.3 to 0 eV": 1.07, "0 to 0.3 eV": 0.81, "0 to 1.5 eV": 0.56}, "shares_at_the_fermi_level_percent": {"Pt 5d": 54, "Cr 3d": 20, "Pd 4d": 17, "the rest": 9}, "states_at_the_fermi_level_per_eV_per_atom_of_its_element": {"Cr 3d": 0.9, "Pd 4d": 0.77, "Pt 5d": 0.81}}, "ground_state": {"method": "r²SCAN", "program": "our DFT code", "energy_above_hull_meV_per_atom": 57, "magnetic_order": "antiferromagnetic"}, "notes_on_the_results": {"notes": ["Within 1.5 eV of the Fermi level the density of states, per eV and atom and averaged over about 0.1 eV, is highest (1.47) at −1.30 eV. Within 1.5 eV of the Fermi level it is lowest (0.33) at +0.90 eV."]}, "run_times": {"this_property": ["Our DFT code, r²SCAN single point with density of states (20 atoms, 405 k-points, 2,601-point k-mesh for the density of states, spin-polarised): 5.5 min on 16 vCPUs (AMD EPYC)."]}}